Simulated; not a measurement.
{"formula": "TbErAc2O6", "space_group": "P2_1/c", "property": "band gap", "method": {"name": "HSE06, without phonons or spin–orbit coupling, but for the values that name the coupling", "program": "our DFT code"}, "notes": ["HSE06's band edges were sought on its k-mesh, at points where the ground state's bands lie at or near their edges, and where its own levels pointed to a narrower gap. So a place that symmetry doesn't fix is usually taken from those bands, and is only rough.", "Real 4f levels can lie within the gap, and absorb light below it.", "Coordinates of k are in the reciprocal axes of the conventional cell.", "The remaining notes are on the crystal's structure and ground state.", "Tb and Er are calculated as trivalent, with their 4f electrons held in the core, so those moments and levels are left out. Their PAW files are pslibrary's, regenerated with an added f projector that was set by agreement with VASP.", "The ground state's values with spin–orbit coupling are our DFT code's without it, plus the changes that VASP finds in r²SCAN, since our DFT code can't add it with our PAW files that hold 4f electrons in the core."], "structure": {"cell": {"a": 6.004, "b": 6.165, "c": 10.479, "beta": 124.89}, "sites": [["Tb", "2a", 0, 0, 0], ["Er", "2d", 0.5, 0, 0.5], ["Ac", "4e", 0.2633, 0.047, 0.7499], ["O", "4e", 0.1399, 0.0461, 0.2525], ["O", "4e", 0.2616, 0.698, 0.0601], ["O", "4e", 0.3644, 0.2022, 0.061]], "relaxed_in": "r²SCAN", "starting_structure": "a calculated one from the Alexandria database"}, "values": {"band_gap_eV": 5.78, "gap_type": "indirect", "valence_top_at": "near k = (0.32, 0.14, −0.35)", "conduction_bottom_at": "Γ", "least_direct_gap_eV": 5.88, "least_direct_gap_at": "Γ", "band_gap_with_spin_orbit_eV": 5.73, "least_direct_gap_with_spin_orbit_eV": 5.82}, "ground_state": {"method": "r²SCAN", "program": "our DFT code", "energy_above_hull_meV_per_atom": 0, "band_gap_eV": 4.96, "band_gap_with_spin_orbit_eV": 4.92, "magnetic_order_without_4f_moments": "none"}, "notes_on_the_results": {"notes": ["The gap with spin–orbit coupling is HSE06's, less the 0.05 eV that the coupling takes from the gap in VASP's r²SCAN on this structure. That is only an estimate. The least direct gap with it is estimated in the same way. The coupling can't be added in our DFT code, since our PAW files with 4f electrons in the core are only scalar-relativistic.", "The remaining notes are on the crystal's structure and ground state.", "Tb's filled 4f level can really lie above the anions' bands, and narrow the gap greatly. Tb₂O₃'s measured optical gap is 3.8 eV (quoted by Gillen et al., arXiv:1208.0503), while in our test HSE06 gave 5.1 with Tb's 4f shell frozen."], "on_the_method": {"known_error": "In our tests on crystals other than halides to which it gave 4 to 6 eV, HSE06 missed 14 measured band gaps by 0.4 eV on average, nearly always too narrow, and 28 edges of absorption by as much, either way."}}, "run_times": {"this_property": ["Our DFT code, HSE06 single point with band energies (20 atoms, 18 k-points, bands at 8 k-points): 12 min on 32 vCPUs (Intel Xeon)."]}}